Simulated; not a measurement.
{"formula": "CsPd2Te3", "space_group": "P-3m1", "property": "Bader charges", "method": {"name": "r²SCAN+rVV10, with Bader's analysis of the density", "program": "our DFT code", "known_error": "In our tests on over 100 crystals, our DFT code's and VASP's mean charges of an element differed by 0.01 e in the median, and by about 0.3 e at most, in perchlorates, where our DFT code's match a calculation with all the electrons."}, "notes": ["Sites are numbered by element in the order of the structure's list, and are given only where an element's atoms differ by 0.05 e or more.", "A Bader charge is not an oxidation state: in a salt it's usually smaller, and in an alloy it also counts how the atoms share the space.", "Our own script averages the atoms' charges, and gives any maximum of the density on a bond between two like atoms of a non-metal or metalloid to those atoms.", "The values leave out spin–orbit coupling.", "The remaining notes are on the crystal's structure and ground state.", "Without spin–orbit coupling, a narrow gap in r²SCAN+rVV10 of a compound of Sb, Te, Hg or Tl can be too wide as well as too narrow."], "caution": "The crystal's structure or ground state is in some doubt; see the notes after the results.", "values": {"mean_charges_e": {"Cs": 0.78, "Pd": -0.18, "Te": -0.14}, "charges_of_unlike_sites_e": {"Pd1": -0.1, "Pd2": -0.2}, "mean_basin_volumes_Å3": {"Cs": 39.0, "Pd": 20.8, "Te": 38.5}}, "structure": {"cell": {"a": 7.924, "c": 7.253}, "sites": [["Cs", "2d", "1/3", "2/3", 0.3712], ["Pd", "1a", 0, 0, 0], ["Pd", "3e", 0.5, 0, 0], ["Te", "6i", 0.17, 0.83, 0.8158]], "relaxed_in": "r²SCAN+rVV10", "starting_structure": "a calculated one, made by putting other elements into a structure from the Materials Project or the Crystallography Open Database and relaxing it with the learned potential PET-OMat"}, "ground_state": {"method": "r²SCAN+rVV10", "program": "our DFT code", "energy_above_hull_meV_per_atom": 23, "magnetic_order": "none"}, "notes_on_the_results": {"notes": ["The remaining notes are on the crystal's structure and ground state.", "Another structure of this formula, one from Alexandria in space group R-3m, lies 11 meV per atom below the crystal."]}, "run_times": {"this_property": ["Our DFT code, r²SCAN+rVV10 single point with Bader charges (12 atoms, 5×5×5 k-mesh): 69 s on 4 vCPUs (Intel Xeon)."]}}